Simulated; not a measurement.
{"material": "amorphous Si₈₉Al₆B₅ oxynitride with 74% N", "family": "silicate glasses and oxynitrides", "design": {"base": "Si", "second": "B", "second_percent": 5, "third": "Al", "third_percent": 6, "fourth": null, "fourth_percent": 0, "nitrogen": 74}, "nominal_atomic_percent": {"Al": 2.48, "B": 2.07, "N": 43.42, "O": 15.25, "Si": 36.78}, "method": "One cell of this glass, which learned potentials quenched from the melt and DFT then relaxed. One cell's values scatter about the glass's. Springs kept the hot anions from pairing. So fast a quench leaves more disorder than a real glass has, and the composition may really crystallise or unmix. VASP then calculated the cells in r²SCAN+rVV10 at one k-point, without spin. A cell counts as relaxed if no force is over 0.15 eV/Å. A learned potential proposes how the ions follow a strain or a field, and directions in which it slides are pinned. That can leave one cell's modulus a fifth too high. The moduli are Voigt's averages, an upper bound. Neighbours are counted within 1.32 times the cation's usual distance to its three nearest anions, and their means are over the cations. The mean bond length averages each kind of bond's median. The formation energy is from the elements' crystals and molecules, whose runs had their own cutoff and k-meshes, with no correction. The electrons' responses are plain r²SCAN's. The spectrum is of independent electrons on a finer mesh, with the empty bands raised by HSE06's shift. Tauc's line is fitted where α is 30,000 to 200,000 per cm, and no gap is given where it ends well below the cells' lowest transitions. The index is at 633 nm, from ε∞ in a finite field, with that spectrum's dispersion.", "check_against_measurements": {"summary": "Against measurements on dense films and bulk glasses of oxides and oxynitrides, this method's mean error, and its root-mean-square error in a change, were: density 1% low and 5% (45 cases); Young's modulus 18% low and 21% (29 cases); index 1% high and 3% (34 cases); dielectric constant κ 3% low and 37% (76 cases); Tauc gap 13% low and 23% (31 cases, and 1 with no value). Over amorphous materials of all sorts, they were 1% high and 2% for 50 bond lengths, and 1% high and 13% for 53 coordination numbers. No formation energy or thermal conductivity was compared.", "properties": {"density": {"bar": "met", "least_change_taken_as_resolved": "12%"}, "Young's modulus": {"bar": "missed, with an error in a change of 21% (23% among films), against a bar of 11% and 64% for predicting no change", "least_change_taken_as_resolved": "26%"}, "refractive index": {"bar": "missed, with an error in a change of 4.1% among films, against a bar of 3.5% and 19% for predicting no change", "least_change_taken_as_resolved": "7%"}, "dielectric constant κ": {"bar": "missed, with an error in a change of 37% (45% among films), against a bar of 15% and 90% for predicting no change", "least_change_taken_as_resolved": "45%"}, "Tauc gap": {"bar": "missed, with an error in a change of 23%, against a bar of 9% and 39% for predicting no change", "least_change_taken_as_resolved": "26%"}, "mean bond length": {"bar": "missed, with an error in a change of 2.7% among films, against a bar of 2% and 22% for predicting no change", "least_change_taken_as_resolved": "4%"}, "mean coordination number": {"bar": "missed, with an error in a change of 13% (15% among films), against a bar of 10% and 69% for predicting no change", "least_change_taken_as_resolved": "17%"}}}, "atoms_in_the_cell": {"Al": 2, "B": 2, "N": 42, "O": 15, "Si": 36}, "density_g_per_cm3": 2.917, "youngs_modulus_gpa": 214.227, "mean_coordination": 4.025, "mean_bond_length_angstrom": 1.711, "formation_energy_ev_per_atom": -1.519, "bulk_modulus_gpa": 152.681, "shear_modulus_gpa": 84.598, "failures": [], "structure_from_the_learned_potential": {"cubic_cell_side_angstrom": 10.291, "positions_angstrom": {"Al": [[9.741, 10.241, 0.056], [8.598, 9.36, 5.291]], "B": [[7.967, 7.008, 2.32], [7.074, 0.868, 3.767]], "N": [[6.892, 5.469, 8.005], [1.287, 0.516, 4.118], [5.544, 0.655, 9.113], [4.697, 1.81, 1.269], [9.279, 6.244, 2.354], [6.226, 1.494, 6.534], [3.92, 6.222, 2.206], [4.452, 8.013, 4.013], [5.546, 8.96, 1.955], [3.849, 0.646, 3.515], [0.014, 5.934, 9.748], [8.23, 0.739, 8.044], [10.107, 0.313, 1.792], [6.119, 8.234, 8.871], [4.804, 9.459, 6.877], [3.211, 9.344, 8.79], [0.555, 6.668, 4.818], [7.482, 0.647, 2.327], [7.951, 9.791, 10.189], [5.367, 6.093, 0.156], [5.435, 3.967, 5.853], [9.779, 2.705, 3.211], [2.663, 7.914, 6.17], [0.141, 1.783, 6.517], [8.632, 0.868, 4.519], [9.221, 3.487, 8.529], [4.16, 3.652, 3.379], [4.295, 5.476, 8.075], [0.411, 3.99, 5.496], [2.43, 9.981, 1.331], [1.533, 4.663, 2.991], [2.806, 2.7, 5.584], [3.084, 5.449, 4.863], [10.288, 9.12, 6.085], [6.577, 2.895, 9.189], [7.909, 5.089, 0.253], [6.67, 6.378, 2.533], [2.404, 0.329, 6.324], [1.678, 3.889, 8.147], [0.153, 3.873, 0.73], [6.362, 2.211, 3.858], [6.314, 10.014, 4.431]], "O": [[8.106, 3.345, 5.595], [0.845, 8.329, 2.822], [8.862, 8.029, 8.46], [8.717, 8.06, 4.14], [0.771, 7.007, 7.589], [5.29, 6.61, 6.005], [0.226, 1.107, 9.258], [2.882, 4.908, 0.002], [0.658, 8.724, 9.839], [7.391, 9.191, 6.662], [2.84, 7.476, 0.181], [6.114, 3.834, 1.618], [2.059, 2.246, 1.966], [8.091, 8.211, 1.753], [3.906, 2.844, 9.137]], "Si": [[10.011, 7.345, 3.484], [0.776, 0.256, 5.783], [6.11, 10.127, 6.097], [1.217, 5.153, 4.608], [9.068, 1.138, 2.818], [3.946, 3.84, 5.057], [5.814, 6.538, 8.89], [3.702, 6.191, 0.544], [5.393, 2.774, 2.584], [10.26, 7.394, 8.923], [0.339, 4.249, 9.284], [9.493, 2.693, 4.977], [3.27, 4.3, 8.813], [5.54, 5.261, 6.915], [7.735, 9.203, 8.581], [6.587, 2.755, 5.441], [2.323, 8.973, 10.205], [6.739, 1.508, 8.178], [2.791, 1.084, 4.811], [0.944, 7.691, 6.13], [9.547, 1.762, 8.147], [7.675, 4.222, 9.025], [7.172, 9.526, 1.4], [1.111, 9.916, 2.584], [0.796, 3.283, 2.192], [4.961, 9.582, 3.497], [5.144, 2.127, 9.91], [6.511, 5.312, 1.19], [1.381, 3.118, 6.583], [3.198, 5.009, 3.07], [4.935, 9.458, 8.619], [3.877, 7.07, 5.319], [9.502, 5.358, 0.893], [3.146, 9.316, 7.028], [3.248, 1.121, 1.878], [5.227, 7.338, 2.618]]}}, "structure_relaxed_by_dft": {"cubic_cell_side_angstrom": 10.292, "positions_angstrom": {"Al": [[9.74, 10.26, 0.04], [8.588, 9.353, 5.296]], "B": [[7.961, 6.994, 2.351], [7.066, 0.865, 3.762]], "N": [[6.892, 5.474, 8.007], [1.288, 0.501, 4.106], [5.554, 0.665, 9.109], [4.697, 1.817, 1.266], [9.275, 6.227, 2.372], [6.233, 1.496, 6.53], [3.907, 6.232, 2.207], [4.434, 8.011, 4.006], [5.553, 8.953, 1.955], [3.848, 0.643, 3.504], [0.017, 5.939, 9.758], [8.237, 0.746, 8.066], [10.105, 0.321, 1.78], [6.118, 8.242, 8.876], [4.803, 9.466, 6.884], [3.208, 9.361, 8.796], [0.566, 6.674, 4.819], [7.482, 0.637, 2.332], [7.955, 9.778, 10.195], [5.363, 6.09, 0.159], [5.443, 3.977, 5.848], [9.782, 2.702, 3.216], [2.662, 7.921, 6.183], [0.142, 1.78, 6.51], [8.651, 0.861, 4.524], [9.224, 3.491, 8.528], [4.169, 3.668, 3.374], [4.3, 5.47, 8.079], [0.419, 3.98, 5.493], [2.426, 9.985, 1.324], [1.526, 4.659, 2.99], [2.818, 2.697, 5.581], [3.085, 5.452, 4.867], [10.284, 9.118, 6.096], [6.592, 2.904, 9.192], [7.911, 5.105, 0.249], [6.662, 6.366, 2.553], [2.396, 0.331, 6.312], [1.681, 3.887, 8.149], [0.154, 3.872, 0.728], [6.357, 2.21, 3.858], [6.313, 10.007, 4.43]], "O": [[8.11, 3.33, 5.606], [0.825, 8.331, 2.804], [8.862, 8.018, 8.452], [8.712, 8.047, 4.157], [0.769, 7.001, 7.591], [5.287, 6.621, 6.009], [0.25, 1.112, 9.243], [2.888, 4.896, 0.016], [0.655, 8.726, 9.826], [7.392, 9.208, 6.679], [2.827, 7.47, 0.166], [6.122, 3.829, 1.598], [2.059, 2.252, 1.967], [8.093, 8.194, 1.768], [3.907, 2.84, 9.131]], "Si": [[10.01, 7.338, 3.491], [0.769, 0.248, 5.771], [6.104, 10.129, 6.093], [1.213, 5.152, 4.607], [9.068, 1.138, 2.82], [3.952, 3.843, 5.055], [5.81, 6.544, 8.896], [3.696, 6.191, 0.547], [5.397, 2.783, 2.58], [10.26, 7.39, 8.924], [0.343, 4.25, 9.284], [9.499, 2.681, 4.985], [3.269, 4.299, 8.819], [5.547, 5.269, 6.91], [7.738, 9.194, 8.588], [6.586, 2.758, 5.438], [2.32, 8.976, 10.202], [6.749, 1.522, 8.174], [2.788, 1.087, 4.799], [0.944, 7.694, 6.134], [9.553, 1.769, 8.14], [7.684, 4.239, 9.023], [7.188, 9.514, 1.403], [1.104, 9.917, 2.572], [0.787, 3.284, 2.192], [4.958, 9.577, 3.493], [5.156, 2.137, 9.907], [6.515, 5.317, 1.192], [1.392, 3.109, 6.582], [3.19, 5.013, 3.065], [4.934, 9.468, 8.628], [3.872, 7.082, 5.327], [9.502, 5.36, 0.901], [3.145, 9.335, 7.031], [3.248, 1.128, 1.871], [5.223, 7.336, 2.615]]}}, "run_times": ["melt and quench on the learned potential PET-MAD-S 1.6 (with VASP's single points, to correct its pressure), 6 runs (97 to 99 atoms): 6,144 to 6,675 s each on 4 vCPUs (AMD EPYC).", "r²SCAN+rVV10 relaxation in VASP, 6 runs (97 to 99 atoms): 199 to 785 s each on 16 vCPUs (AMD EPYC, Intel Xeon).", "r²SCAN response to a field in VASP, 4 runs (97 to 99 atoms): 735 to 1,102 s each on 16 vCPUs (AMD EPYC, Intel Xeon).", "r²SCAN+rVV10 force constants in VASP, 4 runs (97 to 99 atoms): 330 to 547 s each on 16 vCPUs (AMD EPYC, Intel Xeon).", "r²SCAN+rVV10 elastic constants in VASP, 6 runs (97 to 99 atoms): 650 to 1,197 s each on 16 vCPUs (AMD EPYC).", "HSE06 levels in VASP, 4 runs (97 to 99 atoms): 119 to 263 s each on 16 vCPUs (AMD EPYC, Intel Xeon).", "r²SCAN optical spectrum in VASP, 4 runs (97 to 99 atoms): 461 to 700 s each on 16 vCPUs (AMD EPYC)."]}